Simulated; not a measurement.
{"material": "amorphous Hf₂Y₂O₇ on 4H-SiC", "family": "amorphous insulators on GaN and silicon carbide", "design": {"channel": "4H-SiC", "host": "Y", "guest": "Hf", "share": 0.5, "nitrogen": 0}, "what": "band alignment of amorphous Hf₂Y₂O₇ on 4H-SiC(0001)", "method": "The line-up is the mean of 10 stacks in r²SCAN, and the insulator's edges are the median of 6 vibrating cells in dielectric-dependent PBE0. All were quenched with the learned potential PET-MAD. The channel's edges are HSE06's, with spin–orbit coupling. The code is our DFT code, but for the channel's lattice and spin–orbit shift and the permittivity, which are VASP's. The interfaces are abrupt, with no interlayer. A stack has a gap if r²SCAN gives it over 0.3 eV at its one k-point. The others are averaged in, and the barriers are unsound if they are the majority. The optical permittivity is from r²SCAN in VASP.", "check_against_measurements": {"summary": "Barriers for holes were compared with 18 photoemission values from three groups, mostly of simple oxides on GaN. A change of insulator within one group's values was 0.63 eV off, against 1.03 eV for predicting no change, but among the metal oxides alone it was hardly better than predicting no change. Barriers for electrons failed the same check (1.6 eV off, no better than no change), and oxynitrides, the interface's own dipole and the other properties are unchecked.", "properties": {"barrier for holes": {"bar": "missed, with an error in a change of 0.63 eV, where 0.5 was allowed and predicting no change gives 1.03", "least_change_taken_as_resolved": "0.65 eV"}}, "failed": {"barrier for electrons": "an error in a change of 1.63 eV, against a bar of 0.50 and 1.60 for predicting no change"}}, "known_limit": "Against 12 measured cases on GaN and SiC, ten of this method's conduction edges were within about 0.8 eV, as often high as low. MgO's was about 3 eV too low, and that of an oxide of Al and Ti 1.5 eV too high. So a change in the barrier for electrons between insulators was no better than predicting none.", "caveats": ["By our own rule, a cell is partly crystallised if its cations' strongest Bragg peak is over half a perfect crystal's. Glassy ones have 0.15 to 0.4 of it, and some lie between.", "The hybrid's gaps of these glasses can miss those of real films by about 2 eV either way. Silica's is 9.9 eV against a measured 8.9 (Afanas'ev and Stesmans, 2000), and MgO's barriers on GaN are 2.3 eV for holes and 0.1 for electrons, against a measured 1.2 and 2.8 (Supardan and colleagues, 2019)."], "against_photoemission": "This very pair wasn't compared. In the check's Al₂Hf₂O₇ on 4H-SiC, the insulator's conduction edge over the channel's valence edge is 0.24 eV below one group's measured value, and the barrier for holes is 1.01 eV above one group's measured value. In the check's HfO₂ on 4H-SiC, the insulator's conduction edge over the channel's valence edge is 0.23 eV above one group's measured value, and the barrier for holes is 0.57 eV above one group's measured value. This design may miss by another amount.", "percent_of_stacks_with_a_gap": 100.0, "channel_gap_ev": 3.137, "values": {"electron_barrier_ev": 0.522, "hole_barrier_ev": 2.525, "insulator_gap_ev": 6.185, "density_g_cm3": 7.044, "optical_permittivity": 3.93}, "standard_errors_of_sampling": {"electron_barrier_ev": 0.116, "hole_barrier_ev": 0.071, "insulator_gap_ev": 0.122, "density_g_cm3": 0.071, "optical_permittivity": 0.045}, "partly_crystallised_but_counted_with_the_rest": {"stacks": "0 of 10", "cells_of_the_glass": "0 of 6"}, "definitions": "The barrier for holes is the channel's valence edge less the insulator's, and that for electrons is the insulator's conduction edge less the channel's. By our own rule, the glass's valence edge passes over one filled level for every 20 anions, which in oxides usually puts it 0.2 to 0.7 eV under the highest, and with nitrogen can put it further. Its conduction edge passes over up to as many empty levels that are spread over fewer than ten atoms.", "run_times": ["r²SCAN and HSE06 on the channel's crystal in our DFT code (8 atoms): 8 s on 16 vCPUs (Intel Xeon).", "melt, quench and vibrations of the glass with PET-MAD, 6 runs (99 atoms): 831 to 927 s each on 4 vCPUs (Intel Xeon).", "r²SCAN relaxation of the glass in our DFT code, 6 runs (99 atoms): 112 to 301 s each on 16 vCPUs (AMD EPYC, Intel Xeon).", "levels of the glass in our DFT code, once with HSE06 and twice with dielectric-dependent PBE0, 6 runs (99 atoms): 342 to 863 s each on 16 vCPUs (AMD EPYC, Intel Xeon).", "melt and quench of the insulator on the channel with PET-MAD, 10 runs (268 atoms): 1,264 to 1,493 s each on 16 vCPUs (AMD EPYC).", "r²SCAN relaxation of the stack in our DFT code, 10 runs (364 atoms): 239 to 1,013 s each on 16 vCPUs (AMD EPYC, Intel Xeon)."]}